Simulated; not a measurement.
{"formula": "C12H12CdO6", "space_group": "C222_1", "property": "surface energy and band edges", "of": {"face": "(0 1 1)", "termination": "O (out of C4H2O), with CH (out of C3H3) at 1.03 Å, O (out of HO) at 1.14 Å, H at 1.68 Å, H (out of HO) at 1.87 Å, C2H2 (out of C3H3) at 2.03 Å, O at 2.39 Å, H at 2.52 Å, 2 H at 2.61 Å, O at 2.69 Å, C4H2 (out of C4H2O) at 2.91 Å and O at 3.26 Å beneath it as cut"}, "method": {"name": "r²SCAN+rVV10 on a slab", "program": "dft"}, "notes": ["The cut isn't flat, but goes round some atoms.", "The cut breaks 3.4 Cd–O (2.32 to 2.40 Å) bonds per nm², besides 3.4 H···O (1.68 to 1.69 Å) hydrogen bonds, for the two new faces together.", "The slab is bare and stoichiometric. A learned potential (PET-OMat) chose its cut and starting positions, from which r²SCAN+rVV10 relaxed it, with its middle held.", "The remaining notes are on the crystal's structure and ground state.", "The gap in r²SCAN+rVV10 is typically 20 to 30% too narrow, by our tests."], "caution": "Some of these results are doubtful; see the notes after them.", "structure": {"cell": {"a": 5.301, "b": 11.944, "c": 18.609}, "sites": [["Cd", "4a", 0.0508, 0, 0], ["H", "4b", 0, 0.5374, 0.25], ["H", "4b", 0, 0.951, 0.25], ["H", "8c", 0.0661, 0.2276, 0.1241], ["H", "8c", 0.0055, 0.4299, 0.5696], ["H", "8c", 0.1406, 0.3141, 0.5462], ["H", "8c", 0.1751, 0.4549, 0.3406], ["H", "8c", 0.2115, 0.1379, 0.3294], ["C", "4b", 0, 0.628, 0.25], ["C", "4b", 0, 0.8599, 0.25], ["C", "8c", 0.0377, 0.3174, 0.1242], ["C", "8c", 0.1649, 0.3147, 0.7945], ["C", "8c", 0.1684, 0.1974, 0.7948], ["C", "8c", 0.1528, 0.3644, 0.339], ["C", "8c", 0.2245, 0.3803, 0.0826], ["O", "8c", 0.1259, 0.173, 0.5418], ["O", "8c", 0.1667, 0.3948, 0.5562], ["O", "8c", 0.2416, 0.4867, 0.0877]], "relaxed_in": "r²SCAN+rVV10", "starting_structure": "a measured one from the Crystallography Open Database", "slab": {"atoms": 186, "thickness_A": 15.1, "surface_cell": {"a": 5.3, "b": 22.11, "gamma": 90.0}}}, "values": {"surface_energy_J_per_m2": null, "ionisation_energy_eV": null, "electron_affinity_eV": null}, "ground_state": {"method": "r²SCAN+rVV10", "program": "dft", "energy_above_hull_meV_per_atom": 153, "magnetic_order": "none"}, "notes_on_the_results": {"notes": ["More than 3.5 Å below the face, neighbouring atoms move 1.2 Å against each other as the slab relaxes, so it may no longer be a piece of this crystal. So its figures are unreliable, and none is given as a value.", "The remaining notes are on the crystal's structure and ground state.", "Its volume ends 6% smaller than in the measured structure from which it began. The calculation leaves out thermal and zero-point expansion."], "on_the_method": {"known_error": "None applies, since it gives no value."}}, "run_times": {"this_property": ["The learned potential PET-OMat, first guess at the structure, which DFT may not use (62 atoms): 18 s on 4 vCPUs (Intel Xeon).", "The learned potential PET-OMat, screening and relaxations of candidate slabs, 8 runs: from 7 s (at most 128 atoms) to 12 min (at most 200 atoms, 8 faces) on 16 vCPUs, summing to 48 min.", "r²SCAN+rVV10 single point, 14 runs: from 17 s (62 atoms, 20 k-points) to 13 min (248 atoms, 33 k-points, cell with vacuum) on 16 vCPUs (Intel Xeon), summing to 38 min.", "r²SCAN+rVV10 single point (310 atoms, 33 k-points, cell with vacuum): 21 min on 32 vCPUs (Intel Xeon).", "r²SCAN+rVV10 relaxation in a fixed cell, 4 runs (4 k-points, cell with vacuum): from 2.8 min (186 atoms, 17 steps) to 8.3 min (186 atoms, 24 steps) on 16 vCPUs (Intel Xeon), summing to 18 min.", "r²SCAN+rVV10 single point with band energies, 3 runs: from 14 s (62 atoms, 20 k-points, bands at 1 k-point) to 3.6 min (248 atoms, 4 k-points, bands at 13 k-points, cell with vacuum) on 16 vCPUs (Intel Xeon), summing to 4.1 min.", "HSE06 single point with band energies (62 atoms, 20 k-points, bands at 2 k-points): 45 s on 32 vCPUs (Intel Xeon).", "HSE06 single point (186 atoms, 3 k-points, cell with vacuum): 7.3 min on 16 vCPUs (Intel Xeon).", "Together these used 42 vCPU-hours.", "These runs were for 5 cuts of its faces together."]}}